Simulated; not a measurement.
{"material": "NiSi on GaAs(001)", "family": "semiconductors under one contact", "design": {"semiconductor": "GaAs", "face": "(001)", "contact": "NiSi"}, "name": "NiSi on GaAs(001)", "semiconductor": "GaAs", "semiconductor_face": "(001)", "contact": "NiSi", "contact_structure": "MnP type", "contact_space_group": "Pnma", "spin": "none, so any magnetic order is left out", "terminating_element": null, "segregated_element": null, "method": "Periodic cells of alternating semiconductor and contact, each with two interfaces and its own orientation of the contact, which takes the strain. The learned potential PET-MAD chose each cell's endings and arrangement. Our DFT code then relaxed all but the semiconductor's middle in r²SCAN (PAW, 480 eV). A barrier joins r²SCAN's Fermi level to the bulk's HSE06 band edges through the electrostatic potential in that middle, with spin–orbit coupling in the valence edge. It and the interface energy are means of the cell's two interfaces. The interface energy is against the bulk semiconductor and the strained contact, whose strain energy is the learned potential's, at the chemical potentials given, which are in the middle of any range that is left free, and against the pure element for any added atoms. That with no reservoir has each cell at the potentials that favour it least, of those that the two crystals allow. A relaxation has settled once its forces are under 0.12 eV/Å and the next step promises under 0.03 eV, or once they are under 0.35 eV/Å and two steps have gained under 0.03 eV.", "check_against_measurements": {"summary": "The calculated electron barriers were compared with 84 published values, for cleanly laid metals and a few silicides on 16 semiconductors, and their difference between two semiconductors under one contact was 0.42 eV off (root mean square), or 0.38 eV without two partly finished cases. Diamond, SiC, GaN and ZnO were then set aside, as their barriers had been 0.6 to 1.2 eV off in separate checks of changing the contact, and on the other eleven it was 0.30 eV off, against 0.58 eV for predicting none, with barriers that were 0.16 eV too low on average, and nearly 0.4 eV on ZnS, ZnTe and CdTe. The difference between two contacts on one III–V crystal was worse than predicting none, and so was that between two nitrides or other such compounds on Si or Ge. On Ge, counting a later comparison, six of the seven contacts that were calculated under 0.35 eV measure 0.49 to 0.60. The ordered alloys, InAs, GaSb, AlSb, AlP, BP, BAs, BeTe, CdSe, the polar faces of CdS, compound contacts on any of these but Si and Ge, hole barriers, interface energies and the effect of changing the face are unchecked.", "properties": {"electron barrier": {"bar": "missed, with an error in a change of 0.42 eV, against a bar of 0.40 and 1.50 for predicting no change, once two partly finished cases are counted", "least_change_taken_as_resolved": "0.45 eV"}}, "failed": {"a barrier's change between two contacts on one III–V crystal": "an error in a change of 0.22 eV, against a bar of 0.40 and 0.17 for predicting no change", "a barrier's change between two nitrides or other such compounds on Si or Ge": "an error in a change of 0.36 eV, against a bar of 0.40 and 0.26 for predicting no change"}}, "notes": ["arsenic's chemical potential is against its layers as r²SCAN relaxed them, which lie much further apart than in grey arsenic", "every interface is clean and at 0 K; the search lets the outer 3 to 4 Å of each crystal mix, which for a reactive metal can take up most or all of the contact, as that may be only 11 Å thick", "the search is short and can miss the lowest arrangement, and the barriers have no image lowering or band bending", "the k-mesh is shifted to leave out the zone's centre, so states at a band's very edge aren't sampled; a negative barrier means that the Fermi level lies in the band, and its size is rough", "VASP supplied the band edges' small steps from the k-mesh to the true extrema, and the spin–orbit shift"], "caution": "Some of these results are doubtful; see the notes after them.", "electron_barrier_eV": 0.52, "hole_barrier_eV": 0.71, "hse06_band_gap_eV": 1.23, "interface_energy_J_per_m2": 1.46, "interface_energy_with_no_reservoir_J_per_m2": 2.07, "values_are": "means over the cells", "cells_without_a_result": 0, "barrier_standard_error_eV": 0.08, "barrier_standard_error_is": "from the 0.14 eV by which such a contact's cells usually scatter", "chemical_potentials_against_the_elements_eV": {"Ga": -0.45, "As": -0.45, "Ni": -0.48, "Si": -0.48}, "cells": [{"contact_face": "(100)", "contact_strains_percent": [1.8, 1.6], "area_angstrom2": 96.5, "formula": "As54Ga49Ni69Si60", "electron_barrier_eV": 0.51, "hole_barrier_eV": 0.72, "interface_energy_J_per_m2": 1.46, "k_mesh": [6, 2, 1], "largest_force_eV_per_angstrom": 0.063, "relaxation_settled": true, "thickest_mixed_layer_angstrom": 0.0, "contact_atoms": 129, "contact_atoms_over_3.6_angstrom_from_the_semiconductors": 92, "structure_from_the_learned_potential": {"lattice_angstrom": [[4.01, 4.01, 0.0], [-12.029, 12.029, 0.0], [-2.049, 1.852, 40.762]], "species": ["Ni", "Ni", "Ni", "Ni", "Ni", "Ni", "Ni", "Ni", "Ni", "Ni", "Si", "Si", "Si", "Si", "Si", "Si", "Si", "Si", "Si", "Si", "Ni", "Ni", "Ni", "Ni", "Ni", "Ni", "Ni", "Ni", "Ni", "Ni", "As", "As", "As", "As", "As", "As", "Ga", "Ga", "Ga", "Ga", "Ga", "Ga", "As", "As", "As", "As", "As", "As", "Ga", "Ga", "Ga", "Ga", "Ga", "Ga", "As", "As", "As", "As", "As", "As", "Ga", "Ga", "Ga", "Ga", "Ga", "Ga", "As", "As", "As", "As", "As", "As", "Ga", "Ga", "Ga", "Ga", "Ga", "Ga", "As", "As", "As", "As", "As", "As", "Ga", "Ga", "Ga", "Ga", "Ga", "Ga", "As", "As", "As", "As", "As", "As", "Ga", "Ga", "Ga", "Ga", "Ga", "Ga", "As", "As", "As", "As", "As", "As", "Ga", "Ga", "Ga", "Ga", "Ga", "Ga", "As", "As", "As", "As", "As", "As", "Ga", "Ga", "Ga", "Ga", "Ga", "Ga", "As", "As", "As", "As", "As", "As", "Ga", "Ni", "Ni", "Ni", "Ni", "Ni", "Ni", "Ni", "Ni", "Ni", "Si", "Si", "Si", "Si", "Si", "Si", "Si", "Si", "Si", "Si", "Ni", "Ni", "Ni", "Ni", "Ni", "Ni", "Ni", "Ni", "Ni", "Ni", "Si", "Si", "Si", "Si", "Si", "Si", "Si", "Si", "Si", "Si", "Ni", "Ni", "Ni", "Ni", "Ni", "Ni", "Ni", "Ni", "Ni", "Ni", "Si", "Si", "Si", "Si", "Si", "Si", "Si", "Si", "Si", "Si", "Ni", "Ni", "Ni", "Ni", "Ni", "Ni", "Ni", "Ni", "Ni", "Ni", "Si", "Si", "Si", "Si", "Si", "Si", "Si", "Si", "Si", "Si", "Ni", "Ni", "Ni", "Ni", "Ni", "Ni", "Ni", "Ni", "Ni", "Ni", "Si", "Si", "Si", "Si", "Si", "Si", "Si", "Si", "Si", "Si"], "cartesian_positions_angstrom": [[-4.834, 5.324, -15.467], [-2.382, 2.878, -15.436], [-9.548, 10.14, -15.351], [-7.253, 7.754, -15.35], [0.0, 0.552, -15.352], [-9.243, 12.893, -15.323], [-2.041, 5.645, -15.335], [-4.46, 8.089, -15.296], [-6.874, 10.485, -15.275], [0.338, 3.286, -15.272], [-7.634, 14.482, -14.506], [-0.52, 7.264, -14.489], [-5.381, 12.083, -14.344], [-2.859, 9.671, -14.353], [1.978, 4.785, -14.298], [-3.672, 6.399, -13.852], [1.165, 1.721, -13.73], [-6.066, 8.819, -13.714], [-1.435, 4.001, -13.716], [-8.467, 11.23, -13.623], [1.018, 6.453, -13.08], [-8.744, 13.355, -12.971], [-1.158, 8.848, -12.993], [-3.728, 11.416, -12.906], [3.807, 4.001, -12.864], [-1.61, 6.146, -12.867], [-6.151, 13.778, -12.816], [-3.964, 8.416, -12.83], [0.608, 3.805, -12.756], [-6.387, 10.876, -12.733], [-7.998, 9.45, -11.632], [-4.122, 6.376, -11.435], [0.026, 1.909, -11.419], [0.055, 5.536, -11.248], [-7.98, 14.45, -11.181], [-4.122, 9.984, -11.194], [-2.083, 6.001, -10.039], [-9.903, 9.992, -9.987], [-10.062, 13.983, -9.907], [-6.17, 10.022, -9.898], [-1.951, 2.023, -9.908], [-2.061, 10.074, -9.87], [-1.973, 7.997, -8.569], [-6.059, 12.037, -8.523], [-2.033, 4.037, -8.538], [-9.939, 11.984, -8.515], [2.022, 3.993, -8.51], [-6.046, 8.043, -8.456], [-12.001, 12.008, -7.115], [0.003, 4.025, -7.109], [-3.982, 8.023, -7.11], [-0.005, 8.005, -7.09], [-4.045, 12.01, -7.072], [-8.01, 12.05, -7.043], [-8.023, 10.018, -5.67], [-8.014, 14.047, -5.656], [-4.011, 6.014, -5.689], [-4.01, 10.01, -5.671], [0.004, 2.001, -5.7], [-0.003, 6.011, -5.672], [-6.015, 6.015, -4.253], [-6.015, 10.024, -4.253], [-2.005, 2.005, -4.253], [-2.005, 6.015, -4.253], [-10.024, 10.024, -4.253], [-10.024, 14.034, -4.253], [-6.015, 8.019, -2.835], [-6.015, 12.029, -2.835], [-2.005, 4.01, -2.835], [-2.005, 8.019, -2.835], [-10.024, 12.029, -2.835], [2.005, 4.01, -2.835], [-4.01, 4.01, -1.418], [-4.01, 8.019, -1.418], [0.0, 0.0, -1.418], [0.0, 4.01, -1.418], [-8.019, 8.019, -1.418], [-8.019, 12.029, -1.418], [-4.01, 6.015, 0.0], [-4.01, 10.024, 0.0], [0.0, 2.005, 0.0], [0.0, 6.015, 0.0], [-8.019, 10.024, 0.0], [-8.019, 14.034, 0.0], [-2.005, 2.005, 1.418], [-2.005, 6.015, 1.418], [-10.024, 10.024, 1.418], [2.005, 2.005, 1.418], [-6.015, 6.015, 1.418], [-6.015, 10.024, 1.418], [-2.005, 4.01, 2.835], [-2.005, 8.019, 2.835], [-10.024, 12.029, 2.835], [2.005, 4.01, 2.835], [-6.015, 8.019, 2.835], [-6.015, 12.029, 2.835], [0.0, 0.0, 4.253], [0.0, 4.01, 4.253], [-8.019, 8.019, 4.253], [-8.019, 12.029, 4.253], [-4.01, 4.01, 4.253], [-4.01, 8.019, 4.253], [0.008, 2.008, 5.694], [0.018, 6.012, 5.671], [-8.021, 10.021, 5.698], [-8.021, 14.04, 5.68], [-4.014, 6.018, 5.66], [-4.029, 10.017, 5.653], [-2.033, 10.013, 7.038], [-1.997, 6.059, 7.05], [2.011, 5.981, 7.114], [2.02, 2.038, 7.116], [-6.0, 10.003, 7.112], [-6.032, 14.031, 7.113], [-2.062, 4.052, 8.428], [-5.992, 7.937, 8.499], [-6.005, 12.011, 8.519], [-10.037, 12.062, 8.541], [-2.03, 8.054, 8.511], [2.023, 4.001, 8.619], [-0.116, 4.144, 9.852], [-4.027, 4.135, 9.885], [-7.974, 8.038, 9.911], [-8.04, 11.958, 9.932], [-4.006, 7.882, 9.957], [0.059, 0.083, 10.064], [-4.4, 9.956, 11.182], [-7.443, 13.942, 11.259], [-0.014, 6.158, 11.263], [-0.358, 2.173, 11.398], [-7.883, 9.973, 11.436], [-3.533, 5.981, 11.594], [1.45, 3.296, 12.759], [-0.91, 8.359, 12.728], [-5.737, 13.314, 12.762], [1.667, 5.862, 12.805], [-3.754, 8.111, 12.836], [-5.971, 10.173, 12.878], [-8.143, 15.485, 12.911], [-1.544, 5.721, 12.893], [-3.317, 10.679, 12.992], [-8.36, 12.871, 13.068], [-5.211, 6.424, 13.641], [-9.952, 11.348, 13.707], [-2.838, 3.995, 13.686], [-7.675, 8.78, 13.746], [-0.425, 1.489, 13.909], [-6.711, 11.966, 14.325], [-2.067, 7.356, 14.368], [0.291, 4.937, 14.384], [-4.437, 9.57, 14.533], [-9.138, 14.359, 14.6], [-2.071, 2.421, 15.265], [-9.245, 9.595, 15.296], [-4.468, 4.814, 15.283], [-11.572, 11.949, 15.335], [0.73, 2.786, 15.318], [-6.853, 7.162, 15.351], [-1.777, 5.21, 15.339], [-6.538, 9.944, 15.379], [-4.12, 7.477, 15.379], [-8.818, 12.263, 15.446], [-4.947, 11.508, 16.278], [-7.293, 13.862, 16.305], [2.289, 4.314, 16.24], [-0.158, 6.727, 16.232], [-2.543, 9.074, 16.286], [-5.745, 8.287, 16.96], [-8.142, 10.655, 16.996], [-10.514, 13.122, 16.949], [-0.948, 3.522, 16.904], [-3.366, 5.879, 16.967], [-3.3, 10.731, 17.841], [-5.688, 13.123, 17.849], [-8.103, 15.566, 17.811], [1.515, 5.942, 17.786], [-0.896, 8.326, 17.832], [-6.043, 10.376, 17.918], [-8.44, 12.774, 17.932], [1.154, 3.19, 17.868], [-1.248, 5.595, 17.878], [-3.655, 7.974, 17.922], [-7.604, 8.818, 18.805], [-10.026, 11.23, 18.79], [-0.393, 1.628, 18.747], [-2.794, 4.016, 18.769], [-5.213, 6.415, 18.799], [-4.406, 9.623, 19.488], [-6.809, 12.025, 19.493], [-9.222, 14.453, 19.447], [0.414, 4.829, 19.444], [-2.001, 7.215, 19.478], [-6.854, 7.178, 20.354], [-9.262, 9.588, 20.355], [-11.671, 12.009, 20.331], [-2.027, 2.369, 20.328], [-4.438, 4.762, 20.342], [-6.504, 9.935, 20.444], [-8.917, 12.356, 20.426], [0.711, 2.728, 20.407], [-1.679, 5.114, 20.413], [-4.095, 7.527, 20.434], [-4.951, 11.505, 21.315], [-7.354, 13.918, 21.295], [2.273, 4.282, 21.297], [-0.116, 6.669, 21.291], [-2.527, 9.087, 21.309], [-5.74, 8.297, 21.998], [-8.161, 10.704, 21.991], [-10.56, 13.111, 21.984], [-0.926, 3.468, 21.988], [-3.322, 5.873, 21.978], [-3.299, 10.749, 22.843], [-5.722, 13.154, 22.88], [-8.101, 15.555, 22.864], [1.524, 5.922, 22.875], [-0.871, 8.309, 22.846], [-6.072, 10.4, 22.958], [-8.455, 12.803, 22.942], [1.172, 3.176, 22.946], [-1.224, 5.568, 22.943], [-3.641, 7.964, 22.937], [-7.646, 8.849, 23.821], [-10.008, 11.245, 23.817], [-0.392, 1.604, 23.834], [-2.778, 4.016, 23.813], [-5.206, 6.391, 23.791], [-4.427, 9.617, 24.467], [-6.825, 12.043, 24.54], [-9.191, 14.432, 24.511], [0.39, 4.825, 24.522], [-1.981, 7.206, 24.505]]}, "structure_relaxed_in_r2scan": {"lattice_angstrom": [[4.01, 4.01, 0.0], [-12.029, 12.029, 0.0], [-2.059, 1.858, 40.714]], "species": ["Ni", "Ni", "Ni", "Ni", "Ni", "Ni", "Ni", "Ni", "Ni", "Ni", "Si", "Si", "Si", "Si", "Si", "Si", "Si", "Si", "Si", "Si", "Ni", "Ni", "Ni", "Ni", "Ni", "Ni", "Ni", "Ni", "Ni", "Ni", "As", "As", "As", "As", "As", "As", "Ga", "Ga", "Ga", "Ga", "Ga", "Ga", "As", "As", "As", "As", "As", "As", "Ga", "Ga", "Ga", "Ga", "Ga", "Ga", "As", "As", "As", "As", "As", "As", "Ga", "Ga", "Ga", "Ga", "Ga", "Ga", "As", "As", "As", "As", "As", "As", "Ga", "Ga", "Ga", "Ga", "Ga", "Ga", "As", "As", "As", "As", "As", "As", "Ga", "Ga", "Ga", "Ga", "Ga", "Ga", "As", "As", "As", "As", "As", "As", "Ga", "Ga", "Ga", "Ga", "Ga", "Ga", "As", "As", "As", "As", "As", "As", "Ga", "Ga", "Ga", "Ga", "Ga", "Ga", "As", "As", "As", "As", "As", "As", "Ga", "Ga", "Ga", "Ga", "Ga", "Ga", "As", "As", "As", "As", "As", "As", "Ga", "Ni", "Ni", "Ni", "Ni", "Ni", "Ni", "Ni", "Ni", "Ni", "Si", "Si", "Si", "Si", "Si", "Si", "Si", "Si", "Si", "Si", "Ni", "Ni", "Ni", "Ni", "Ni", "Ni", "Ni", "Ni", "Ni", "Ni", "Si", "Si", "Si", "Si", "Si", "Si", "Si", "Si", "Si", "Si", "Ni", "Ni", "Ni", "Ni", "Ni", "Ni", "Ni", "Ni", "Ni", "Ni", "Si", "Si", "Si", "Si", "Si", "Si", "Si", "Si", "Si", "Si", "Ni", "Ni", "Ni", "Ni", "Ni", "Ni", "Ni", "Ni", "Ni", "Ni", "Si", "Si", "Si", "Si", "Si", "Si", "Si", "Si", "Si", "Si", "Ni", "Ni", "Ni", "Ni", "Ni", "Ni", "Ni", "Ni", "Ni", "Ni", "Si", "Si", "Si", "Si", "Si", "Si", "Si", "Si", "Si", "Si"], "cartesian_positions_angstrom": [[-4.806, 5.321, -15.452], [-2.359, 2.863, -15.412], [-9.561, 10.136, -15.336], [-7.24, 7.737, -15.305], [0.018, 0.55, -15.345], [-9.232, 12.893, -15.308], [-2.019, 5.638, -15.324], [-4.444, 8.069, -15.273], [-6.873, 10.467, -15.244], [0.344, 3.276, -15.265], [-7.645, 14.494, -14.494], [-0.485, 7.258, -14.469], [-5.365, 12.075, -14.337], [-2.831, 9.639, -14.333], [1.99, 4.767, -14.275], [-3.648, 6.38, -13.826], [1.18, 1.711, -13.716], [-6.043, 8.812, -13.678], [-1.427, 4.011, -13.689], [-8.479, 11.236, -13.606], [1.054, 6.449, -13.05], [-8.732, 13.357, -12.956], [-1.131, 8.834, -12.981], [-3.721, 11.415, -12.868], [3.787, 4.014, -12.851], [-1.598, 6.156, -12.862], [-6.133, 13.784, -12.828], [-3.966, 8.409, -12.794], [0.601, 3.79, -12.751], [-6.4, 10.878, -12.732], [-8.004, 9.442, -11.621], [-4.137, 6.386, -11.418], [0.009, 1.912, -11.418], [0.043, 5.534, -11.236], [-7.969, 14.45, -11.167], [-4.135, 9.983, -11.169], [-2.086, 6.014, -10.049], [-9.918, 9.986, -9.97], [-10.069, 13.985, -9.926], [-6.196, 10.051, -9.904], [-1.964, 2.042, -9.921], [-2.058, 10.078, -9.872], [-1.979, 8.0, -8.562], [-6.063, 12.044, -8.497], [-2.044, 4.053, -8.532], [-9.94, 11.986, -8.514], [2.013, 4.001, -8.516], [-6.056, 8.057, -8.46], [-12.008, 12.008, -7.126], [-0.004, 4.03, -7.116], [-3.99, 8.023, -7.117], [-0.008, 8.009, -7.09], [-4.042, 12.019, -7.069], [-8.02, 12.053, -7.035], [-8.023, 10.023, -5.66], [-8.016, 14.054, -5.652], [-4.015, 6.017, -5.684], [-4.01, 10.012, -5.67], [0.003, 2.003, -5.702], [-0.003, 6.014, -5.669], [-6.015, 6.015, -4.253], [-6.015, 10.024, -4.253], [-2.005, 2.005, -4.253], [-2.005, 6.015, -4.253], [-10.024, 10.024, -4.253], [-10.024, 14.034, -4.253], [-6.015, 8.019, -2.835], [-6.015, 12.029, -2.835], [-2.005, 4.01, -2.835], [-2.005, 8.019, -2.835], [-10.024, 12.029, -2.835], [2.005, 4.01, -2.835], [-4.01, 4.01, -1.418], [-4.01, 8.019, -1.418], [0.0, 0.0, -1.418], [0.0, 4.01, -1.418], [-8.019, 8.019, -1.418], [-8.019, 12.029, -1.418], [-4.01, 6.015, 0.0], [-4.01, 10.024, 0.0], [0.0, 2.005, 0.0], [0.0, 6.015, 0.0], [-8.019, 10.024, 0.0], [-8.019, 14.034, 0.0], [-2.005, 2.005, 1.418], [-2.005, 6.015, 1.418], [-10.024, 10.024, 1.418], [2.005, 2.005, 1.418], [-6.015, 6.015, 1.418], [-6.015, 10.024, 1.418], [-2.005, 4.01, 2.835], [-2.005, 8.019, 2.835], [-10.024, 12.029, 2.835], [2.005, 4.01, 2.835], [-6.015, 8.019, 2.835], [-6.015, 12.029, 2.835], [0.0, 0.0, 4.253], [0.0, 4.01, 4.253], [-8.019, 8.019, 4.253], [-8.019, 12.029, 4.253], [-4.01, 4.01, 4.253], [-4.01, 8.019, 4.253], [0.006, 2.013, 5.698], [0.019, 6.013, 5.677], [-8.026, 10.02, 5.696], [-8.029, 14.042, 5.68], [-4.02, 6.018, 5.653], [-4.034, 10.018, 5.649], [-2.037, 10.007, 7.041], [-2.007, 6.046, 7.054], [2.013, 5.99, 7.139], [2.014, 2.044, 7.133], [-6.002, 10.0, 7.116], [-6.04, 14.03, 7.117], [-2.074, 4.065, 8.455], [-6.002, 7.934, 8.496], [-6.019, 12.006, 8.516], [-10.057, 12.056, 8.532], [-2.042, 8.044, 8.498], [2.018, 4.015, 8.642], [-0.128, 4.167, 9.903], [-4.065, 4.119, 9.91], [-7.99, 8.034, 9.924], [-8.065, 11.954, 9.94], [-4.016, 7.877, 9.948], [0.063, 0.087, 10.103], [-4.388, 9.937, 11.176], [-7.42, 13.922, 11.238], [0.009, 6.176, 11.319], [-0.243, 2.192, 11.42], [-7.892, 9.975, 11.436], [-3.574, 5.975, 11.59], [1.517, 3.361, 12.752], [-0.938, 8.341, 12.74], [-5.73, 13.323, 12.77], [1.762, 5.915, 12.784], [-3.787, 8.088, 12.866], [-5.988, 10.169, 12.872], [-8.092, 15.458, 12.924], [-1.603, 5.713, 12.886], [-3.336, 10.668, 12.996], [-8.316, 12.842, 13.063], [-5.233, 6.418, 13.632], [-9.926, 11.367, 13.675], [-2.851, 3.974, 13.661], [-7.676, 8.77, 13.744], [-0.38, 1.468, 13.899], [-6.686, 11.944, 14.318], [-2.086, 7.336, 14.379], [0.295, 4.975, 14.301], [-4.458, 9.583, 14.535], [-9.142, 14.324, 14.568], [-2.067, 2.412, 15.26], [-9.244, 9.593, 15.304], [-4.47, 4.808, 15.267], [-11.571, 11.906, 15.336], [0.742, 2.806, 15.313], [-6.868, 7.152, 15.353], [-1.765, 5.194, 15.323], [-6.544, 9.92, 15.389], [-4.137, 7.489, 15.379], [-8.801, 12.237, 15.449], [-4.944, 11.514, 16.284], [-7.291, 13.847, 16.291], [2.315, 4.32, 16.228], [-0.142, 6.721, 16.218], [-2.533, 9.072, 16.286], [-5.746, 8.281, 16.975], [-8.141, 10.652, 17.011], [-10.508, 13.117, 16.929], [-0.933, 3.514, 16.901], [-3.357, 5.877, 16.957], [-3.301, 10.716, 17.835], [-5.702, 13.123, 17.849], [-8.104, 15.557, 17.805], [1.518, 5.93, 17.771], [-0.892, 8.313, 17.818], [-6.046, 10.373, 17.91], [-8.442, 12.776, 17.925], [1.167, 3.18, 17.84], [-1.241, 5.586, 17.853], [-3.653, 7.966, 17.903], [-7.613, 8.802, 18.794], [-10.034, 11.221, 18.785], [-0.398, 1.61, 18.742], [-2.797, 4.004, 18.748], [-5.216, 6.396, 18.787], [-4.413, 9.61, 19.48], [-6.814, 12.014, 19.493], [-9.225, 14.442, 19.447], [0.411, 4.818, 19.429], [-2.008, 7.201, 19.46], [-6.856, 7.176, 20.35], [-9.256, 9.581, 20.348], [-11.67, 12.007, 20.323], [-2.024, 2.366, 20.317], [-4.435, 4.756, 20.33], [-6.507, 9.922, 20.43], [-8.913, 12.345, 20.407], [0.709, 2.72, 20.388], [-1.681, 5.105, 20.393], [-4.101, 7.52, 20.416], [-4.949, 11.501, 21.297], [-7.344, 13.921, 21.283], [2.279, 4.281, 21.269], [-0.111, 6.67, 21.26], [-2.52, 9.085, 21.278], [-5.728, 8.3, 21.978], [-8.156, 10.706, 21.981], [-10.546, 13.108, 21.964], [-0.916, 3.475, 21.966], [-3.319, 5.876, 21.956], [-3.294, 10.74, 22.827], [-5.729, 13.146, 22.876], [-8.102, 15.553, 22.853], [1.523, 5.918, 22.852], [-0.876, 8.3, 22.824], [-6.068, 10.394, 22.946], [-8.453, 12.799, 22.925], [1.177, 3.17, 22.924], [-1.225, 5.573, 22.916], [-3.636, 7.962, 22.92], [-7.652, 8.833, 23.791], [-10.016, 11.233, 23.793], [-0.396, 1.602, 23.795], [-2.783, 4.009, 23.769], [-5.206, 6.377, 23.758], [-4.424, 9.614, 24.447], [-6.835, 12.027, 24.52], [-9.198, 14.417, 24.483], [0.38, 4.819, 24.487], [-1.976, 7.196, 24.483]]}}, {"contact_face": "(100)", "contact_strains_percent": [5.3, -1.7], "area_angstrom2": 96.5, "formula": "As54Ga48Ni61Si50", "electron_barrier_eV": 0.52, "hole_barrier_eV": 0.71, "interface_energy_J_per_m2": 1.46, "k_mesh": [4, 4, 1], "largest_force_eV_per_angstrom": 0.073, "relaxation_settled": true, "thickest_mixed_layer_angstrom": 0.0, "contact_atoms": 111, "contact_atoms_over_3.6_angstrom_from_the_semiconductors": 73, "structure_from_the_learned_potential": {"lattice_angstrom": [[4.01, 8.019, 0.0], [-8.019, 8.019, 0.0], [3.327, -0.851, 38.264]], "species": ["Ni", "Ni", "Ni", "Ni", "Ni", "Ni", "Ni", "Ni", "Ni", "Ni", "Si", "Si", "Si", "Si", "Si", "Si", "Si", "Si", "Si", "Si", "Ni", "Ni", "Ni", "Ni", "Ni", "Ni", "Ni", "Ni", "Ni", "Ni", "As", "As", "As", "As", "As", "As", "Ga", "Ga", "Ga", "Ga", "Ga", "Ga", "As", "As", "As", "As", "As", "As", "Ga", "Ga", "Ga", "Ga", "Ga", "Ga", "As", "As", "As", "As", "As", "As", "Ga", "Ga", "Ga", "Ga", "Ga", "Ga", "As", "As", "As", "As", "As", "As", "Ga", "Ga", "Ga", "Ga", "Ga", "Ga", "As", "As", "As", "As", "As", "As", "Ga", "Ga", "Ga", "Ga", "Ga", "Ga", "As", "As", "As", "As", "As", "As", "Ga", "Ga", "Ga", "Ga", "Ga", "Ga", "As", "As", "As", "As", "As", "As", "Ga", "Ga", "Ga", "Ga", "Ga", "Ga", "As", "As", "As", "As", "As", "As", "Ga", "Ga", "Ga", "Ga", "Ga", "Ga", "As", "As", "As", "As", "As", "As", "Ni", "Ni", "Ni", "Ni", "Ni", "Ni", "Ni", "Ni", "Ni", "Ni", "Ni", "Si", "Si", "Si", "Si", "Si", "Si", "Si", "Si", "Si", "Si", "Ni", "Ni", "Ni", "Ni", "Ni", "Ni", "Ni", "Ni", "Ni", "Ni", "Si", "Si", "Si", "Si", "Si", "Si", "Si", "Si", "Si", "Si", "Ni", "Ni", "Ni", "Ni", "Ni", "Ni", "Ni", "Ni", "Ni", "Ni", "Si", "Si", "Si", "Si", "Si", "Si", "Si", "Si", "Si", "Si", "Ni", "Ni", "Ni", "Ni", "Ni", "Ni", "Ni", "Ni", "Ni", "Ni", "Si", "Si", "Si", "Si", "Si", "Si", "Si", "Si", "Si", "Si"], "cartesian_positions_angstrom": [[-2.666, 5.182, -15.408], [-1.842, 1.927, -15.388], [-3.477, 8.38, -15.361], [-4.26, 11.64, -15.34], [2.981, 6.76, -15.296], [-1.673, 10.614, -15.308], [-7.264, 9.0, -15.275], [-0.084, 4.256, -15.268], [-0.861, 7.452, -15.245], [-2.507, 13.886, -15.239], [0.493, 11.246, -14.477], [-4.376, 6.414, -14.423], [2.0, 4.82, -14.343], [1.335, 8.035, -14.316], [-5.099, 9.715, -14.322], [-0.342, 2.373, -13.766], [-2.671, 12.04, -13.678], [-2.052, 8.838, -13.654], [-1.205, 5.705, -13.65], [-3.589, 15.3, -13.52], [-3.321, 4.963, -13.022], [1.508, 9.912, -12.962], [-0.982, 10.74, -12.905], [-4.123, 8.129, -12.892], [-4.786, 11.622, -12.84], [2.243, 6.51, -12.786], [0.401, 4.276, -12.783], [-0.245, 7.783, -12.77], [-6.642, 9.244, -12.763], [-5.854, 5.979, -12.722], [-4.005, 13.504, -11.585], [-4.112, 9.912, -11.433], [-0.052, 2.445, -11.324], [-3.894, 6.38, -11.328], [0.121, 6.035, -11.313], [-0.039, 9.538, -11.21], [-1.967, 13.995, -10.027], [-2.116, 10.024, -9.954], [1.985, 10.026, -9.917], [-6.016, 9.964, -9.929], [2.146, 6.064, -9.913], [-1.92, 6.046, -9.868], [-2.003, 12.025, -8.562], [-6.079, 7.958, -8.546], [-5.997, 12.02, -8.554], [-2.029, 4.016, -8.512], [2.079, 8.039, -8.486], [-2.009, 8.045, -8.48], [0.017, 4.016, -7.115], [-4.046, 7.999, -7.113], [-4.011, 12.02, -7.111], [0.016, 8.03, -7.096], [-0.02, 12.032, -7.09], [-7.995, 8.012, -7.036], [0.007, 2.018, -5.674], [0.002, 6.016, -5.69], [0.004, 10.027, -5.679], [-4.019, 6.013, -5.679], [-4.014, 10.012, -5.694], [-4.007, 14.012, -5.668], [-6.015, 6.015, -4.253], [-6.015, 10.024, -4.253], [2.005, 6.015, -4.253], [-2.005, 2.005, -4.253], [-2.005, 6.015, -4.253], [-2.005, 10.024, -4.253], [-6.015, 8.019, -2.835], [2.005, 4.01, -2.835], [2.005, 8.019, -2.835], [-2.005, 4.01, -2.835], [-2.005, 8.019, -2.835], [-2.005, 12.029, -2.835], [-4.01, 4.01, -1.418], [-4.01, 8.019, -1.418], [-4.01, 12.029, -1.418], [0.0, 0.0, -1.418], [0.0, 4.01, -1.418], [0.0, 8.019, -1.418], [-4.01, 6.015, 0.0], [-4.01, 10.024, 0.0], [-4.01, 14.034, 0.0], [0.0, 2.005, 0.0], [0.0, 6.015, 0.0], [0.0, 10.024, 0.0], [-2.005, 2.005, 1.418], [-2.005, 6.015, 1.418], [-2.005, 10.024, 1.418], [-6.015, 6.015, 1.418], [-6.015, 10.024, 1.418], [2.005, 6.015, 1.418], [-2.005, 4.01, 2.835], [-2.005, 8.019, 2.835], [-2.005, 12.029, 2.835], [-6.015, 8.019, 2.835], [2.005, 4.01, 2.835], [2.005, 8.019, 2.835], [0.0, 0.0, 4.253], [0.0, 4.01, 4.253], [0.0, 8.019, 4.253], [-4.01, 4.01, 4.253], [-4.01, 8.019, 4.253], [-4.01, 12.029, 4.253], [0.009, 2.007, 5.675], [0.004, 6.02, 5.667], [0.028, 10.029, 5.688], [-4.032, 6.01, 5.692], [-4.013, 10.025, 5.683], [-4.029, 14.024, 5.671], [-1.998, 6.05, 7.063], [-1.991, 10.04, 7.074], [1.996, 5.997, 7.094], [-6.022, 10.034, 7.104], [-2.05, 14.012, 7.104], [-1.971, 2.01, 7.115], [-6.065, 8.012, 8.492], [-1.924, 4.072, 8.492], [2.034, 7.989, 8.514], [-1.987, 8.049, 8.52], [-2.069, 11.992, 8.556], [1.989, 4.01, 8.567], [-3.979, 4.121, 9.764], [-4.035, 8.054, 9.842], [0.027, 8.027, 9.901], [-4.01, 15.921, 9.984], [0.019, 4.01, 10.033], [-4.071, 11.965, 10.05], [0.287, 10.139, 11.166], [-4.014, 6.074, 11.277], [-4.68, 9.877, 11.36], [-0.331, 1.956, 11.438], [-3.824, 13.966, 11.478], [0.303, 6.075, 11.546], [-1.951, 6.767, 12.281], [-0.015, 8.189, 12.55], [-5.79, 5.927, 12.806], [-6.476, 9.347, 12.818], [0.748, 4.152, 12.856], [2.357, 6.503, 12.858], [-4.049, 8.149, 12.884], [1.755, 10.028, 12.922], [-4.686, 11.508, 12.984], [-0.887, 10.634, 13.005], [-3.294, 4.768, 13.049], [-1.961, 8.752, 13.586], [-1.153, 5.232, 13.646], [-3.418, 15.309, 13.655], [-2.544, 11.977, 13.738], [-0.182, 2.394, 13.883], [1.388, 8.045, 14.286], [-4.276, 6.367, 14.422], [2.212, 4.839, 14.425], [-4.93, 9.652, 14.434], [0.588, 11.152, 14.587], [-0.774, 7.364, 15.202], [-2.391, 13.84, 15.298], [-7.114, 8.988, 15.325], [0.063, 4.258, 15.346], [-1.566, 10.53, 15.373], [3.082, 6.82, 15.344], [-3.322, 8.282, 15.386], [-4.107, 11.596, 15.419], [-1.727, 1.836, 15.429], [-2.586, 5.13, 15.456], [-6.263, 10.96, 16.289], [0.945, 6.197, 16.236], [0.125, 9.245, 16.292], [-0.734, 12.524, 16.314], [-5.46, 7.721, 16.301], [3.39, 8.528, 16.976], [-1.478, 3.709, 16.957], [-2.241, 6.917, 16.945], [-3.098, 10.106, 16.964], [-3.886, 13.383, 16.948], [-6.534, 9.154, 17.857], [0.66, 4.345, 17.846], [-0.128, 7.507, 17.868], [-0.954, 10.708, 17.862], [-5.757, 5.937, 17.856], [1.668, 9.771, 17.922], [-3.17, 4.978, 17.932], [-3.948, 8.167, 17.933], [-4.752, 11.422, 17.926], [2.452, 6.614, 17.909], [-0.212, 2.395, 18.829], [-1.038, 5.584, 18.821], [-1.823, 8.781, 18.829], [-2.628, 12.006, 18.819], [-3.424, 15.219, 18.829], [1.387, 7.992, 19.506], [0.571, 11.191, 19.477], [-4.238, 6.384, 19.495], [-5.015, 9.612, 19.489], [2.182, 4.802, 19.479], [-7.146, 8.987, 20.384], [0.05, 4.189, 20.376], [-0.745, 7.378, 20.395], [-1.56, 10.597, 20.395], [-2.357, 13.793, 20.397], [-1.749, 1.918, 20.447], [-2.554, 5.114, 20.451], [-3.344, 8.332, 20.46], [-4.147, 11.555, 20.464], [3.082, 6.722, 20.464], [-6.276, 10.937, 21.343], [0.958, 6.13, 21.36], [0.116, 9.331, 21.36], [-0.665, 12.543, 21.358], [-5.462, 7.694, 21.357], [3.352, 8.51, 22.011], [-1.507, 3.722, 22.009], [-2.275, 6.915, 22.009], [-3.085, 10.122, 22.033], [-3.863, 13.354, 22.055]]}, "structure_relaxed_in_r2scan": {"lattice_angstrom": [[4.01, 8.019, 0.0], [-8.019, 8.019, 0.0], [3.345, -0.836, 38.267]], "species": ["Ni", "Ni", "Ni", "Ni", "Ni", "Ni", "Ni", "Ni", "Ni", "Ni", "Si", "Si", "Si", "Si", "Si", "Si", "Si", "Si", "Si", "Si", "Ni", "Ni", "Ni", "Ni", "Ni", "Ni", "Ni", "Ni", "Ni", "Ni", "As", "As", "As", "As", "As", "As", "Ga", "Ga", "Ga", "Ga", "Ga", "Ga", "As", "As", "As", "As", "As", "As", "Ga", "Ga", "Ga", "Ga", "Ga", "Ga", "As", "As", "As", "As", "As", "As", "Ga", "Ga", "Ga", "Ga", "Ga", "Ga", "As", "As", "As", "As", "As", "As", "Ga", "Ga", "Ga", "Ga", "Ga", "Ga", "As", "As", "As", "As", "As", "As", "Ga", "Ga", "Ga", "Ga", "Ga", "Ga", "As", "As", "As", "As", "As", "As", "Ga", "Ga", "Ga", "Ga", "Ga", "Ga", "As", "As", "As", "As", "As", "As", "Ga", "Ga", "Ga", "Ga", "Ga", "Ga", "As", "As", "As", "As", "As", "As", "Ga", "Ga", "Ga", "Ga", "Ga", "Ga", "As", "As", "As", "As", "As", "As", "Ni", "Ni", "Ni", "Ni", "Ni", "Ni", "Ni", "Ni", "Ni", "Ni", "Ni", "Si", "Si", "Si", "Si", "Si", "Si", "Si", "Si", "Si", "Si", "Ni", "Ni", "Ni", "Ni", "Ni", "Ni", "Ni", "Ni", "Ni", "Ni", "Si", "Si", "Si", "Si", "Si", "Si", "Si", "Si", "Si", "Si", "Ni", "Ni", "Ni", "Ni", "Ni", "Ni", "Ni", "Ni", "Ni", "Ni", "Si", "Si", "Si", "Si", "Si", "Si", "Si", "Si", "Si", "Si", "Ni", "Ni", "Ni", "Ni", "Ni", "Ni", "Ni", "Ni", "Ni", "Ni", "Si", "Si", "Si", "Si", "Si", "Si", "Si", "Si", "Si", "Si"], "cartesian_positions_angstrom": [[-2.672, 5.184, -15.384], [-1.829, 1.904, -15.376], [-3.49, 8.389, -15.34], [-4.252, 11.67, -15.327], [2.977, 6.78, -15.284], [-1.676, 10.619, -15.283], [-7.275, 8.998, -15.275], [-0.106, 4.279, -15.265], [-0.872, 7.452, -15.224], [-2.513, 13.898, -15.215], [0.509, 11.208, -14.472], [-4.374, 6.416, -14.36], [1.98, 4.826, -14.322], [1.33, 8.039, -14.284], [-5.121, 9.752, -14.308], [-0.31, 2.398, -13.78], [-2.656, 12.054, -13.66], [-2.058, 8.838, -13.643], [-1.241, 5.7, -13.592], [-3.581, 15.31, -13.491], [-3.343, 4.896, -13.012], [1.564, 9.92, -12.945], [-0.984, 10.737, -12.893], [-4.116, 8.195, -12.878], [-4.759, 11.676, -12.834], [2.272, 6.509, -12.807], [0.379, 4.286, -12.78], [-0.264, 7.806, -12.758], [-6.651, 9.24, -12.765], [-5.872, 5.98, -12.704], [-4.012, 13.561, -11.531], [-4.118, 9.98, -11.421], [-0.088, 2.413, -11.337], [-3.854, 6.392, -11.374], [0.109, 6.053, -11.315], [0.006, 9.551, -11.213], [-1.91, 14.021, -10.048], [-2.108, 10.072, -9.984], [1.993, 10.02, -9.876], [-6.047, 9.971, -9.954], [2.136, 6.093, -9.919], [-1.917, 6.061, -9.877], [-1.99, 12.064, -8.553], [-6.062, 7.97, -8.542], [-6.01, 12.034, -8.558], [-2.033, 4.029, -8.499], [2.073, 8.039, -8.448], [-1.997, 8.08, -8.496], [0.011, 4.02, -7.117], [-4.027, 8.017, -7.121], [-4.01, 12.032, -7.13], [0.008, 8.041, -7.087], [-0.018, 12.044, -7.086], [-7.981, 8.012, -7.034], [0.012, 2.024, -5.666], [-0.001, 6.021, -5.679], [0.002, 10.04, -5.665], [-4.015, 6.03, -5.671], [-4.014, 10.029, -5.689], [-4.01, 14.012, -5.659], [-6.015, 6.015, -4.253], [-6.015, 10.024, -4.253], [2.005, 6.015, -4.253], [-2.005, 2.005, -4.253], [-2.005, 6.015, -4.253], [-2.005, 10.024, -4.253], [-6.015, 8.019, -2.835], [2.005, 4.01, -2.835], [2.005, 8.019, -2.835], [-2.005, 4.01, -2.835], [-2.005, 8.019, -2.835], [-2.005, 12.029, -2.835], [-4.01, 4.01, -1.418], [-4.01, 8.019, -1.418], [-4.01, 12.029, -1.418], [0.0, 0.0, -1.418], [0.0, 4.01, -1.418], [0.0, 8.019, -1.418], [-4.01, 6.015, 0.0], [-4.01, 10.024, 0.0], [-4.01, 14.034, 0.0], [0.0, 2.005, 0.0], [0.0, 6.015, 0.0], [0.0, 10.024, 0.0], [-2.005, 2.005, 1.418], [-2.005, 6.015, 1.418], [-2.005, 10.024, 1.418], [-6.015, 6.015, 1.418], [-6.015, 10.024, 1.418], [2.005, 6.015, 1.418], [-2.005, 4.01, 2.835], [-2.005, 8.019, 2.835], [-2.005, 12.029, 2.835], [-6.015, 8.019, 2.835], [2.005, 4.01, 2.835], [2.005, 8.019, 2.835], [0.0, 0.0, 4.253], [0.0, 4.01, 4.253], [0.0, 8.019, 4.253], [-4.01, 4.01, 4.253], [-4.01, 8.019, 4.253], [-4.01, 12.029, 4.253], [0.009, 2.009, 5.67], [0.005, 6.019, 5.662], [0.026, 10.033, 5.685], [-4.028, 6.007, 5.692], [-4.001, 10.025, 5.674], [-4.035, 14.024, 5.666], [-1.991, 6.026, 7.078], [-1.987, 10.031, 7.086], [1.992, 5.985, 7.11], [-6.011, 10.04, 7.093], [-2.054, 13.999, 7.103], [-1.972, 2.009, 7.126], [-6.058, 8.02, 8.461], [-1.926, 4.057, 8.517], [2.037, 7.985, 8.516], [-1.972, 8.035, 8.516], [-2.093, 11.99, 8.551], [1.994, 3.996, 8.574], [-4.006, 4.13, 9.785], [-4.037, 8.029, 9.829], [0.041, 8.053, 9.933], [-3.987, 15.945, 9.986], [0.026, 4.007, 10.071], [-4.074, 11.968, 10.094], [0.244, 10.16, 11.182], [-4.014, 6.067, 11.288], [-4.639, 9.851, 11.382], [-0.355, 1.932, 11.443], [-3.785, 14.0, 11.462], [0.377, 6.08, 11.537], [-1.945, 6.756, 12.232], [-0.011, 8.141, 12.566], [-5.788, 5.948, 12.813], [-6.474, 9.333, 12.821], [0.743, 4.175, 12.878], [2.402, 6.481, 12.873], [-4.048, 8.156, 12.922], [1.736, 10.038, 12.932], [-4.677, 11.476, 12.997], [-0.87, 10.636, 13.045], [-3.277, 4.77, 13.066], [-1.952, 8.749, 13.559], [-1.15, 5.261, 13.619], [-3.409, 15.32, 13.65], [-2.528, 11.98, 13.709], [-0.182, 2.407, 13.865], [1.408, 8.052, 14.271], [-4.267, 6.362, 14.418], [2.221, 4.842, 14.436], [-4.941, 9.655, 14.455], [0.615, 11.167, 14.607], [-0.771, 7.392, 15.22], [-2.38, 13.841, 15.302], [-7.122, 9.008, 15.327], [0.058, 4.288, 15.35], [-1.544, 10.546, 15.394], [3.098, 6.824, 15.349], [-3.313, 8.289, 15.389], [-4.093, 11.609, 15.415], [-1.702, 1.85, 15.432], [-2.561, 5.168, 15.458], [-6.274, 10.988, 16.287], [0.947, 6.226, 16.235], [0.132, 9.251, 16.288], [-0.724, 12.537, 16.311], [-5.466, 7.735, 16.294], [3.4, 8.542, 16.999], [-1.474, 3.731, 16.978], [-2.233, 6.945, 16.973], [-3.087, 10.122, 16.974], [-3.872, 13.398, 16.966], [-6.516, 9.178, 17.864], [0.678, 4.37, 17.858], [-0.104, 7.53, 17.889], [-0.929, 10.722, 17.875], [-5.73, 5.955, 17.853], [1.667, 9.784, 17.91], [-3.174, 4.997, 17.929], [-3.961, 8.197, 17.931], [-4.753, 11.437, 17.92], [2.454, 6.629, 17.903], [-0.194, 2.42, 18.834], [-1.022, 5.606, 18.825], [-1.806, 8.796, 18.838], [-2.611, 12.027, 18.816], [-3.4, 15.234, 18.83], [1.412, 8.011, 19.528], [0.603, 11.205, 19.492], [-4.215, 6.406, 19.503], [-5.001, 9.637, 19.508], [2.195, 4.822, 19.496], [-7.148, 9.006, 20.412], [0.037, 4.206, 20.409], [-0.745, 7.405, 20.43], [-1.562, 10.626, 20.415], [-2.353, 13.805, 20.416], [-1.719, 1.938, 20.464], [-2.528, 5.136, 20.468], [-3.323, 8.357, 20.476], [-4.125, 11.587, 20.481], [3.107, 6.735, 20.48], [-6.272, 10.96, 21.343], [0.96, 6.144, 21.374], [0.124, 9.363, 21.374], [-0.652, 12.571, 21.367], [-5.448, 7.707, 21.342], [3.351, 8.514, 22.032], [-1.506, 3.745, 22.044], [-2.264, 6.934, 22.039], [-3.08, 10.154, 22.061], [-3.854, 13.379, 22.078]]}}, {"contact_face": "(100)", "contact_strains_percent": [3.1, -2.4], "area_angstrom2": 112.5, "formula": "As63Ga56Ni84Si72", "electron_barrier_eV": 0.53, "hole_barrier_eV": 0.7, "interface_energy_J_per_m2": 1.46, "k_mesh": [4, 2, 1], "largest_force_eV_per_angstrom": 0.069, "relaxation_settled": true, "thickest_mixed_layer_angstrom": 0.0, "contact_atoms": 156, "contact_atoms_over_3.6_angstrom_from_the_semiconductors": 113, "structure_from_the_learned_potential": {"lattice_angstrom": [[4.01, 8.019, 0.0], [-12.029, 4.01, 0.0], [-2.648, 1.208, 40.849]], "species": ["Ni", "Ni", "Ni", "Ni", "Ni", "Ni", "Ni", "Ni", "Ni", "Ni", "Ni", "Ni", "Si", "Si", "Si", "Si", "Si", "Si", "Si", "Si", "Si", "Si", "Si", "Si", "Ni", "Ni", "Ni", "Ni", "Ni", "Ni", "Ni", "Ni", "Ni", "Ni", "Ni", "Ni", "As", "As", "As", "As", "As", "As", "As", "Ga", "Ga", "Ga", "Ga", "Ga", "Ga", "Ga", "As", "As", "As", "As", "As", "As", "As", "Ga", "Ga", "Ga", "Ga", "Ga", "Ga", "Ga", "As", "As", "As", "As", "As", "As", "As", "Ga", "Ga", "Ga", "Ga", "Ga", "Ga", "Ga", "As", "As", "As", "As", "As", "As", "As", "Ga", "Ga", "Ga", "Ga", "Ga", "Ga", "Ga", "As", "As", "As", "As", "As", "As", "As", "Ga", "Ga", "Ga", "Ga", "Ga", "Ga", "Ga", "As", "As", "As", "As", "As", "As", "As", "Ga", "Ga", "Ga", "Ga", "Ga", "Ga", "Ga", "As", "As", "As", "As", "As", "As", "As", "Ga", "Ga", "Ga", "Ga", "Ga", "Ga", "Ga", "As", "As", "As", "As", "As", "As", "As", "Ga", "Ga", "Ga", "Ga", "Ga", "Ga", "Ga", "As", "As", "As", "As", "As", "As", "As", "Ni", "Ni", "Ni", "Ni", "Ni", "Ni", "Ni", "Ni", "Ni", "Ni", "Ni", "Ni", "Si", "Si", "Si", "Si", "Si", "Si", "Si", "Si", "Si", "Si", "Si", "Si", "Ni", "Ni", "Ni", "Ni", "Ni", "Ni", "Ni", "Ni", "Ni", "Ni", "Ni", "Ni", "Si", "Si", "Si", "Si", "Si", "Si", "Si", "Si", "Si", "Si", "Si", "Si", "Ni", "Ni", "Ni", "Ni", "Ni", "Ni", "Ni", "Ni", "Ni", "Ni", "Ni", "Ni", "Si", "Si", "Si", "Si", "Si", "Si", "Si", "Si", "Si", "Si", "Si", "Si", "Ni", "Ni", "Ni", "Ni", "Ni", "Ni", "Ni", "Ni", "Ni", "Ni", "Ni", "Ni", "Si", "Si", "Si", "Si", "Si", "Si", "Si", "Si", "Si", "Si", "Si", "Si", "Ni", "Ni", "Ni", "Ni", "Ni", "Ni", "Ni", "Ni", "Ni", "Ni", "Ni", "Ni", "Si", "Si", "Si", "Si", "Si", "Si", "Si", "Si", "Si", "Si", "Si", "Si"], "cartesian_positions_angstrom": [[-6.592, 5.267, -15.414], [-1.875, 9.919, -15.383], [-11.904, 3.975, -15.363], [-7.298, 8.593, -15.351], [-1.201, 6.629, -15.281], [-0.512, 3.377, -15.288], [-5.565, 10.762, -15.283], [0.514, 8.827, -15.25], [-4.214, 4.173, -15.242], [-10.261, 6.119, -15.236], [-4.89, 7.499, -15.223], [1.135, 5.558, -15.195], [-7.417, 3.317, -14.477], [-8.141, 6.619, -14.44], [-8.752, 10.061, -14.359], [-1.344, 1.444, -14.334], [-2.123, 4.693, -14.31], [-2.709, 8.024, -14.31], [-4.402, 2.324, -13.742], [-10.437, 4.272, -13.661], [-5.182, 5.755, -13.639], [1.067, 3.774, -13.602], [-5.921, 9.008, -13.605], [0.197, 7.126, -13.486], [-7.272, 5.06, -13.016], [-2.529, 9.894, -12.959], [-7.995, 8.32, -12.87], [3.516, 7.856, -12.847], [-8.876, 2.914, -12.869], [-1.934, 6.43, -12.764], [-1.05, 3.337, -12.74], [-3.715, 4.249, -12.747], [-9.617, 6.171, -12.744], [-4.246, 7.759, -12.741], [-2.834, 1.022, -12.724], [1.826, 5.79, -12.631], [0.124, 1.691, -11.572], [-0.23, 5.291, -11.554], [-8.051, 10.106, -11.411], [-4.099, 2.405, -11.307], [-7.8, 6.513, -11.306], [-3.908, 6.014, -11.259], [-4.076, 9.561, -11.213], [-1.929, 1.979, -10.081], [1.927, 5.924, -10.028], [-9.918, 6.034, -10.03], [-2.067, 10.016, -9.888], [-6.083, 10.046, -9.872], [-5.914, 6.065, -9.816], [-1.912, 6.033, -9.83], [1.963, 7.985, -8.64], [1.959, 3.979, -8.551], [-10.001, 4.057, -8.555], [-1.984, 3.949, -8.543], [-6.05, 4.015, -8.492], [-1.927, 8.037, -8.458], [-6.016, 8.058, -8.428], [3.978, 8.015, -7.172], [-3.994, 3.989, -7.114], [-8.067, 8.022, -7.086], [-0.013, 3.981, -7.088], [-8.042, 4.025, -7.066], [-3.98, 8.029, -7.062], [0.071, 8.023, -7.065], [-0.008, 1.972, -5.692], [0.008, 5.999, -5.68], [-8.03, 6.025, -5.667], [-8.028, 10.041, -5.699], [-4.0, 2.008, -5.669], [-4.004, 5.998, -5.687], [-4.003, 10.034, -5.665], [-6.015, 10.024, -4.253], [-10.024, 6.015, -4.253], [-6.015, 2.005, -4.253], [-6.015, 6.015, -4.253], [2.005, 6.015, -4.253], [-2.005, 2.005, -4.253], [-2.005, 6.015, -4.253], [-10.024, 4.01, -2.835], [2.005, 4.01, -2.835], [-6.015, 4.01, -2.835], [-6.015, 8.019, -2.835], [2.005, 8.019, -2.835], [-2.005, 4.01, -2.835], [-2.005, 8.019, -2.835], [-4.01, 8.019, -1.418], [-8.019, 4.01, -1.418], [0.0, 8.019, -1.418], [-4.01, 4.01, -1.418], [-8.019, 8.019, -1.418], [0.0, 0.0, -1.418], [0.0, 4.01, -1.418], [-4.01, 10.024, 0.0], [-8.019, 6.015, 0.0], [-4.01, 2.005, 0.0], [-4.01, 6.015, 0.0], [-8.019, 10.024, 0.0], [0.0, 2.005, 0.0], [0.0, 6.015, 0.0], [-2.005, 6.015, 1.418], [-6.015, 2.005, 1.418], [2.005, 6.015, 1.418], [-2.005, 2.005, 1.418], [-6.015, 6.015, 1.418], [-6.015, 10.024, 1.418], [-10.024, 6.015, 1.418], [-2.005, 8.019, 2.835], [-6.015, 4.01, 2.835], [2.005, 8.019, 2.835], [-2.005, 4.01, 2.835], [-6.015, 8.019, 2.835], [-10.024, 4.01, 2.835], [2.005, 4.01, 2.835], [0.0, 4.01, 4.253], [0.0, 8.019, 4.253], [-8.019, 8.019, 4.253], [0.0, 0.0, 4.253], [-4.01, 4.01, 4.253], [-4.01, 8.019, 4.253], [-8.019, 4.01, 4.253], [0.015, 6.016, 5.678], [-4.03, 1.997, 5.675], [-8.009, 10.022, 5.678], [0.024, 2.006, 5.68], [-4.03, 6.015, 5.674], [-4.02, 10.025, 5.669], [-8.028, 6.016, 5.691], [-2.003, 1.997, 7.045], [-2.013, 6.012, 7.05], [-2.035, 10.02, 7.091], [-6.007, 10.034, 7.1], [2.027, 6.01, 7.101], [-6.028, 6.05, 7.111], [-10.015, 6.0, 7.143], [-1.999, 3.996, 8.467], [-6.06, 4.023, 8.493], [-2.051, 7.981, 8.496], [2.053, 8.048, 8.497], [-9.979, 8.025, 8.541], [-5.997, 8.066, 8.574], [-10.042, 3.967, 8.586], [0.008, 7.988, 9.79], [-4.01, 4.01, 9.822], [-0.008, 3.972, 9.873], [-8.032, 4.088, 9.979], [-7.983, 8.127, 10.018], [-4.001, 8.031, 10.014], [-8.04, 11.985, 10.028], [-4.217, 2.009, 11.175], [-0.007, 6.002, 11.19], [0.36, 2.02, 11.364], [-4.463, 5.916, 11.381], [-7.974, 6.069, 11.415], [-3.597, 10.04, 11.44], [-8.361, 10.067, 11.591], [-3.804, 4.141, 12.781], [-9.872, 6.247, 12.81], [-4.444, 7.784, 12.806], [1.606, 5.788, 12.824], [-5.251, 10.977, 12.867], [-6.197, 5.524, 12.875], [-11.575, 4.113, 12.918], [-5.698, 2.014, 12.926], [-3.213, 1.207, 12.998], [-6.906, 8.901, 13.001], [-0.042, 3.58, 13.025], [-0.815, 6.864, 13.099], [-2.918, 6.194, 13.6], [-2.106, 3.0, 13.7], [-8.33, 4.869, 13.704], [2.322, 7.746, 13.732], [-9.062, 8.225, 13.738], [-3.776, 9.639, 13.886], [-5.354, 3.912, 14.364], [-5.991, 7.294, 14.378], [0.66, 1.907, 14.467], [-6.737, 10.622, 14.499], [0.102, 5.338, 14.501], [-0.691, 8.652, 14.54], [-3.181, 4.493, 15.29], [-3.854, 7.762, 15.303], [-9.216, 6.437, 15.314], [2.195, 5.886, 15.323], [-2.528, 1.223, 15.386], [-8.598, 3.17, 15.383], [-6.847, 5.35, 15.375], [3.794, 8.036, 15.45], [-2.206, 10.074, 15.44], [-7.54, 8.637, 15.438], [-0.78, 3.408, 15.472], [-1.492, 6.679, 15.463], [-4.086, 2.604, 16.293], [-4.74, 5.867, 16.25], [-10.121, 4.556, 16.326], [-5.402, 9.198, 16.286], [1.36, 3.915, 16.306], [0.648, 7.272, 16.313], [-2.399, 8.234, 17.0], [-7.097, 3.573, 17.018], [-8.386, 10.238, 17.023], [-7.759, 6.861, 17.0], [-1.039, 1.596, 17.034], [-1.734, 4.91, 17.014], [0.838, 9.071, 17.889], [-3.85, 4.37, 17.879], [-5.202, 11.011, 17.892], [-4.518, 7.673, 17.868], [-9.877, 6.336, 17.889], [1.51, 5.699, 17.883], [-5.554, 2.166, 17.965], [-6.206, 5.491, 17.949], [-11.57, 4.164, 17.998], [-6.885, 8.798, 17.965], [-0.171, 3.529, 17.973], [-0.851, 6.85, 17.976], [-2.306, 2.982, 18.844], [-2.973, 6.302, 18.842], [-8.338, 4.939, 18.842], [-3.658, 9.617, 18.836], [-9.011, 8.277, 18.837], [2.345, 7.634, 18.85], [-0.636, 8.649, 19.551], [-5.319, 3.958, 19.556], [-6.679, 10.61, 19.555], [-5.985, 7.28, 19.553], [0.668, 1.946, 19.565], [0.028, 5.304, 19.557], [-2.525, 1.178, 20.427], [-3.196, 4.52, 20.434], [-8.552, 3.147, 20.426], [-3.863, 7.84, 20.43], [-9.226, 6.482, 20.427], [2.147, 5.822, 20.425], [-2.176, 10.038, 20.509], [-6.86, 5.351, 20.509], [3.826, 8.014, 20.522], [-7.531, 8.674, 20.51], [-0.843, 3.37, 20.519], [-1.497, 6.712, 20.512], [-4.056, 2.585, 21.389], [-4.744, 5.91, 21.389], [-10.09, 4.541, 21.39], [-5.412, 9.226, 21.383], [1.279, 3.888, 21.387], [0.635, 7.248, 21.382], [-2.386, 8.257, 22.103], [-7.07, 3.564, 22.096], [-8.427, 10.212, 22.104], [-7.754, 6.884, 22.101], [-1.049, 1.562, 22.102], [-1.722, 4.923, 22.11], [0.835, 9.04, 22.962], [-3.84, 4.393, 22.987], [-5.176, 11.009, 22.962], [-4.513, 7.698, 22.986], [-9.879, 6.339, 22.956], [1.468, 5.662, 22.979], [-5.522, 2.185, 23.061], [-6.206, 5.502, 23.072], [-11.574, 4.122, 23.048], [-6.882, 8.814, 23.062], [-0.207, 3.501, 23.057], [-0.849, 6.862, 23.055], [-2.341, 2.972, 23.934], [-2.96, 6.332, 23.95], [-8.329, 4.939, 23.916], [-3.621, 9.613, 23.935], [-9.006, 8.287, 23.928], [2.327, 7.596, 23.92], [-0.626, 8.643, 24.638], [-5.296, 3.975, 24.672], [-6.655, 10.598, 24.631], [-5.98, 7.311, 24.677], [0.631, 1.912, 24.608], [-0.059, 5.292, 24.648]]}, "structure_relaxed_in_r2scan": {"lattice_angstrom": [[4.01, 8.019, 0.0], [-12.029, 4.01, 0.0], [-2.64, 1.21, 40.817]], "species": ["Ni", "Ni", "Ni", "Ni", "Ni", "Ni", "Ni", "Ni", "Ni", "Ni", "Ni", "Ni", "Si", "Si", "Si", "Si", "Si", "Si", "Si", "Si", "Si", "Si", "Si", "Si", "Ni", "Ni", "Ni", "Ni", "Ni", "Ni", "Ni", "Ni", "Ni", "Ni", "Ni", "Ni", "As", "As", "As", "As", "As", "As", "As", "Ga", "Ga", "Ga", "Ga", "Ga", "Ga", "Ga", "As", "As", "As", "As", "As", "As", "As", "Ga", "Ga", "Ga", "Ga", "Ga", "Ga", "Ga", "As", "As", "As", "As", "As", "As", "As", "Ga", "Ga", "Ga", "Ga", "Ga", "Ga", "Ga", "As", "As", "As", "As", "As", "As", "As", "Ga", "Ga", "Ga", "Ga", "Ga", "Ga", "Ga", "As", "As", "As", "As", "As", "As", "As", "Ga", "Ga", "Ga", "Ga", "Ga", "Ga", "Ga", "As", "As", "As", "As", "As", "As", "As", "Ga", "Ga", "Ga", "Ga", "Ga", "Ga", "Ga", "As", "As", "As", "As", "As", "As", "As", "Ga", "Ga", "Ga", "Ga", "Ga", "Ga", "Ga", "As", "As", "As", "As", "As", "As", "As", "Ga", "Ga", "Ga", "Ga", "Ga", "Ga", "Ga", "As", "As", "As", "As", "As", "As", "As", "Ni", "Ni", "Ni", "Ni", "Ni", "Ni", "Ni", "Ni", "Ni", "Ni", "Ni", "Ni", "Si", "Si", "Si", "Si", "Si", "Si", "Si", "Si", "Si", "Si", "Si", "Si", "Ni", "Ni", "Ni", "Ni", "Ni", "Ni", "Ni", "Ni", "Ni", "Ni", "Ni", "Ni", "Si", "Si", "Si", "Si", "Si", "Si", "Si", "Si", "Si", "Si", "Si", "Si", "Ni", "Ni", "Ni", "Ni", "Ni", "Ni", "Ni", "Ni", "Ni", "Ni", "Ni", "Ni", "Si", "Si", "Si", "Si", "Si", "Si", "Si", "Si", "Si", "Si", "Si", "Si", "Ni", "Ni", "Ni", "Ni", "Ni", "Ni", "Ni", "Ni", "Ni", "Ni", "Ni", "Ni", "Si", "Si", "Si", "Si", "Si", "Si", "Si", "Si", "Si", "Si", "Si", "Si", "Ni", "Ni", "Ni", "Ni", "Ni", "Ni", "Ni", "Ni", "Ni", "Ni", "Ni", "Ni", "Si", "Si", "Si", "Si", "Si", "Si", "Si", "Si", "Si", "Si", "Si", "Si"], "cartesian_positions_angstrom": [[-6.591, 5.264, -15.391], [-1.876, 9.913, -15.368], [-11.914, 3.979, -15.345], [-7.297, 8.603, -15.338], [-1.205, 6.636, -15.289], [-0.517, 3.366, -15.292], [-5.564, 10.785, -15.26], [0.488, 8.814, -15.264], [-4.221, 4.179, -15.234], [-10.255, 6.132, -15.232], [-4.887, 7.488, -15.202], [1.122, 5.548, -15.204], [-7.414, 3.292, -14.446], [-8.141, 6.627, -14.41], [-8.781, 10.067, -14.349], [-1.381, 1.432, -14.338], [-2.134, 4.689, -14.313], [-2.72, 8.015, -14.302], [-4.374, 2.32, -13.74], [-10.428, 4.301, -13.66], [-5.205, 5.735, -13.59], [1.07, 3.796, -13.614], [-5.919, 9.004, -13.592], [0.207, 7.115, -13.502], [-7.3, 5.041, -13.009], [-2.495, 9.881, -12.951], [-7.988, 8.348, -12.867], [3.546, 7.875, -12.839], [-8.9, 2.913, -12.846], [-1.892, 6.416, -12.776], [-1.032, 3.361, -12.751], [-3.706, 4.231, -12.74], [-9.644, 6.2, -12.757], [-4.252, 7.753, -12.736], [-2.841, 0.973, -12.726], [1.814, 5.797, -12.623], [0.044, 1.712, -11.508], [-0.231, 5.288, -11.524], [-8.019, 10.127, -11.416], [-4.046, 2.37, -11.289], [-7.819, 6.522, -11.316], [-3.947, 6.005, -11.274], [-4.032, 9.541, -11.215], [-1.93, 1.965, -9.996], [1.936, 5.93, -10.056], [-9.929, 6.048, -10.047], [-2.029, 10.01, -9.885], [-6.06, 10.068, -9.89], [-5.94, 6.05, -9.822], [-1.93, 6.039, -9.861], [1.956, 7.955, -8.601], [1.967, 3.992, -8.55], [-9.998, 4.076, -8.548], [-1.993, 3.97, -8.52], [-6.056, 4.005, -8.481], [-1.933, 8.028, -8.453], [-6.012, 8.065, -8.442], [3.986, 8.011, -7.166], [-4.008, 3.99, -7.106], [-8.06, 8.028, -7.095], [-0.006, 3.993, -7.088], [-8.046, 4.026, -7.062], [-3.986, 8.031, -7.067], [0.056, 8.009, -7.05], [-0.006, 1.979, -5.689], [0.006, 5.996, -5.662], [-8.027, 6.031, -5.663], [-8.023, 10.039, -5.689], [-4.002, 2.005, -5.662], [-4.007, 6.003, -5.68], [-4.005, 10.034, -5.659], [-6.015, 10.024, -4.253], [-10.024, 6.015, -4.253], [-6.015, 2.005, -4.253], [-6.015, 6.015, -4.253], [2.005, 6.015, -4.253], [-2.005, 2.005, -4.253], [-2.005, 6.015, -4.253], [-10.024, 4.01, -2.835], [2.005, 4.01, -2.835], [-6.015, 4.01, -2.835], [-6.015, 8.019, -2.835], [2.005, 8.019, -2.835], [-2.005, 4.01, -2.835], [-2.005, 8.019, -2.835], [-4.01, 8.019, -1.418], [-8.019, 4.01, -1.418], [0.0, 8.019, -1.418], [-4.01, 4.01, -1.418], [-8.019, 8.019, -1.418], [0.0, 0.0, -1.418], [0.0, 4.01, -1.418], [-4.01, 10.024, 0.0], [-8.019, 6.015, 0.0], [-4.01, 2.005, 0.0], [-4.01, 6.015, 0.0], [-8.019, 10.024, 0.0], [0.0, 2.005, 0.0], [0.0, 6.015, 0.0], [-2.005, 6.015, 1.418], [-6.015, 2.005, 1.418], [2.005, 6.015, 1.418], [-2.005, 2.005, 1.418], [-6.015, 6.015, 1.418], [-6.015, 10.024, 1.418], [-10.024, 6.015, 1.418], [-2.005, 8.019, 2.835], [-6.015, 4.01, 2.835], [2.005, 8.019, 2.835], [-2.005, 4.01, 2.835], [-6.015, 8.019, 2.835], [-10.024, 4.01, 2.835], [2.005, 4.01, 2.835], [0.0, 4.01, 4.253], [0.0, 8.019, 4.253], [-8.019, 8.019, 4.253], [0.0, 0.0, 4.253], [-4.01, 4.01, 4.253], [-4.01, 8.019, 4.253], [-8.019, 4.01, 4.253], [0.017, 6.02, 5.674], [-4.029, 1.997, 5.675], [-8.002, 10.024, 5.666], [0.028, 2.009, 5.671], [-4.025, 6.017, 5.667], [-4.017, 10.03, 5.665], [-8.02, 6.018, 5.684], [-1.996, 2.002, 7.045], [-2.011, 6.021, 7.058], [-2.035, 10.02, 7.105], [-6.005, 10.039, 7.102], [2.037, 6.018, 7.094], [-6.018, 6.052, 7.115], [-10.01, 6.009, 7.137], [-1.988, 4.005, 8.456], [-6.048, 4.031, 8.498], [-2.051, 7.988, 8.508], [2.071, 8.052, 8.485], [-9.965, 8.035, 8.524], [-5.984, 8.072, 8.564], [-10.04, 3.983, 8.572], [0.03, 7.988, 9.797], [-3.99, 4.003, 9.837], [0.015, 3.994, 9.867], [-8.034, 4.098, 9.987], [-7.968, 8.123, 10.012], [-4.004, 8.037, 10.042], [-8.028, 11.997, 10.037], [-4.165, 2.002, 11.179], [-0.015, 6.017, 11.193], [0.328, 2.049, 11.368], [-4.502, 5.912, 11.372], [-7.984, 6.084, 11.408], [-3.575, 10.068, 11.433], [-8.329, 10.059, 11.579], [-3.816, 4.199, 12.806], [-9.867, 6.302, 12.809], [-4.442, 7.769, 12.811], [1.62, 5.792, 12.832], [-5.257, 10.952, 12.855], [-6.233, 5.524, 12.886], [-11.577, 4.133, 12.939], [-5.665, 2.026, 12.925], [-3.22, 1.133, 13.009], [-6.886, 8.901, 13.014], [-0.076, 3.556, 13.063], [-0.815, 6.82, 13.122], [-2.896, 6.196, 13.574], [-2.156, 2.97, 13.667], [-8.366, 4.866, 13.697], [2.331, 7.73, 13.737], [-9.053, 8.241, 13.739], [-3.746, 9.619, 13.86], [-5.366, 3.905, 14.354], [-5.991, 7.28, 14.383], [0.683, 1.917, 14.476], [-6.716, 10.636, 14.505], [0.104, 5.323, 14.506], [-0.71, 8.631, 14.528], [-3.204, 4.483, 15.297], [-3.866, 7.746, 15.306], [-9.219, 6.454, 15.322], [2.179, 5.874, 15.341], [-2.552, 1.2, 15.398], [-8.587, 3.141, 15.38], [-6.875, 5.337, 15.375], [3.804, 8.04, 15.455], [-2.212, 10.052, 15.446], [-7.543, 8.652, 15.438], [-0.807, 3.376, 15.469], [-1.506, 6.653, 15.475], [-4.095, 2.594, 16.28], [-4.759, 5.853, 16.24], [-10.098, 4.551, 16.316], [-5.408, 9.184, 16.272], [1.326, 3.904, 16.301], [0.619, 7.258, 16.306], [-2.405, 8.219, 17.003], [-7.09, 3.569, 17.019], [-8.392, 10.242, 17.025], [-7.748, 6.873, 17.0], [-1.058, 1.582, 17.036], [-1.751, 4.892, 17.013], [0.826, 9.053, 17.889], [-3.867, 4.355, 17.872], [-5.194, 11.008, 17.891], [-4.526, 7.666, 17.86], [-9.87, 6.344, 17.881], [1.506, 5.692, 17.876], [-5.551, 2.157, 17.958], [-6.208, 5.494, 17.945], [-11.56, 4.168, 17.984], [-6.877, 8.816, 17.962], [-0.182, 3.513, 17.969], [-0.858, 6.835, 17.977], [-2.319, 2.973, 18.841], [-2.986, 6.286, 18.834], [-8.337, 4.941, 18.833], [-3.655, 9.604, 18.83], [-8.998, 8.281, 18.829], [2.356, 7.632, 18.842], [-0.649, 8.632, 19.553], [-5.33, 3.951, 19.553], [-6.666, 10.615, 19.561], [-5.991, 7.281, 19.551], [0.685, 1.947, 19.567], [0.03, 5.29, 19.559], [-2.531, 1.166, 20.423], [-3.204, 4.507, 20.433], [-8.548, 3.152, 20.417], [-3.869, 7.833, 20.421], [-9.218, 6.498, 20.426], [2.15, 5.829, 20.42], [-2.183, 10.026, 20.507], [-6.864, 5.348, 20.506], [3.834, 8.015, 20.51], [-7.531, 8.68, 20.504], [-0.847, 3.356, 20.512], [-1.51, 6.691, 20.504], [-4.067, 2.57, 21.366], [-4.743, 5.902, 21.371], [-10.08, 4.551, 21.37], [-5.405, 9.228, 21.369], [1.277, 3.895, 21.373], [0.62, 7.238, 21.366], [-2.393, 8.241, 22.089], [-7.072, 3.56, 22.087], [-8.415, 10.225, 22.098], [-7.742, 6.896, 22.096], [-1.051, 1.556, 22.091], [-1.728, 4.909, 22.098], [0.834, 9.034, 22.951], [-3.848, 4.371, 22.965], [-5.186, 11.015, 22.957], [-4.521, 7.684, 22.961], [-9.871, 6.345, 22.95], [1.48, 5.673, 22.97], [-5.533, 2.171, 23.042], [-6.205, 5.5, 23.061], [-11.559, 4.142, 23.042], [-6.871, 8.829, 23.058], [-0.203, 3.5, 23.052], [-0.86, 6.85, 23.04], [-2.335, 2.964, 23.912], [-2.973, 6.314, 23.923], [-8.323, 4.942, 23.897], [-3.633, 9.608, 23.893], [-8.997, 8.289, 23.918], [2.344, 7.606, 23.904], [-0.622, 8.643, 24.623], [-5.295, 3.971, 24.662], [-6.659, 10.6, 24.631], [-5.971, 7.309, 24.659], [0.656, 1.925, 24.607], [-0.036, 5.303, 24.632]]}}], "notes_on_the_results": {"notes": ["in cells 1, 2 and 3 the two interfaces together are rich in the semiconductor's anions, as the search could choose among a face's endings and add atoms; a real contact with fewer to draw on could have another barrier", "the search could add or remove atoms at the chemical potentials given, as if from a reservoir, and the interface energy includes what that gained; had the two crystals been their only source, with pure elements left over, the same cells would give 2.07 J/m², or less if those elements reacted in turn", "the calculated gap is 0.2 to 0.4 eV narrower than the measured one"]}, "run_times": ["structure search with the learned potential PET-MAD, 5 runs (208 to 275 atoms): 956 to 1,213 s each on 16 vCPUs (AMD EPYC).", "r²SCAN relaxation in our DFT code, 3 runs (213 to 275 atoms): 176 to 495 s each on 60 vCPUs (AMD EPYC).", "r²SCAN single point in our DFT code (232 atoms): 798 s on 60 vCPUs (AMD EPYC).", "r²SCAN single point in our DFT code, 2 runs (213 to 275 atoms): 302 to 335 s each on 60 vCPUs (AMD EPYC)."]}